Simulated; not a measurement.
{"formula": "La2MnAlO6", "space_group": "P4/mmm", "property": "plasma frequency and Fermi velocity", "method": {"name": "r²SCAN+U (U = 1.7 eV on Mn)", "program": "The DFT code and BoltzTraP2 26.3.1", "known_error": "In our tests on 28 metals, its plasma frequencies missed the measured ones by 13% in the median and were mostly too high, most of all in the magnets Fe and FeSn, at 1.7 and 2.6 times the measured."}, "notes": ["BoltzTraP2 interpolated the bands from 255 irreducible k-points. The sums over the Fermi surface are at 300 K, without spin–orbit coupling. The plasma frequency is Drude's, unscreened. All electrons are taken to have one mean free path λ, which isn't calculated. Correlations that make electrons heavier are left out.", "These figures depend on the U, and this method can leave a real Mott insulator metallic.", "These are the figures of the magnetic order that is given, and can change much with that order.", "The remaining notes are on the crystal's structure and ground state.", "r²SCAN+U can choose the wrong magnetic order, or give one to a crystal that really has none."], "caution": "Some of these results are doubtful; see the notes after them.", "structure": {"cell": {"a": 3.844, "c": 7.72}, "sites": [["La", "2g", 0, 0, 0.2537], ["Mn", "1c", 0.5, 0.5, 0], ["Al", "1d", 0.5, 0.5, 0.5], ["O", "2e", 0, 0.5, 0.5], ["O", "2f", 0, 0.5, 0], ["O", "2h", 0.5, 0.5, 0.2598]], "relaxed_in": "r²SCAN+U (U = 1.7 eV on Mn)", "starting_structure": "a calculated one from the Alexandria database"}, "values": {"plasma_frequency_eV": 1.89, "rms_fermi_velocity_1e5_m_per_s": 4.45, "resistivity_times_mean_free_path_1e-16_ohm_m2": 69.8, "lowest_plasma_frequency_eV": 0.01, "highest_plasma_frequency_eV": 2.31, "resistivity_times_mean_free_path_along_best_axis_1e-16_ohm_m2": 46.5, "resistivity_times_mean_free_path_along_worst_axis_1e-16_ohm_m2": null}, "ground_state": {"method": "r²SCAN+U", "program": "dft", "energy_above_hull_meV_per_atom": 46, "magnetic_order": "antiferromagnetic", "kind_of_order_is_decided_in_this_method": false}, "notes_on_the_results": {"notes": ["The plasma frequency is 2.31 eV in the ab plane and 0.01 along c, with a root mean square of 1.89. On their own k-mesh, these sums have 0.078 states per eV and atom at the Fermi level.", "The resistivity times λ is 46.5 × 10⁻¹⁶ Ω m² in the ab plane and over 100000 along c, with a harmonic mean of 69.8. A product of over 999 isn't given as a value, since it is only rough, and the k-mesh's noise can make it far too low.", "A plasma frequency under 0.2 eV may be mostly the k-mesh's noise.", "The remaining notes are on the crystal's structure and ground state.", "The magnetic order is undecided, since the lowest states are too close to rank with confidence.", "The Mn ions lie on a symmetry axis and, by a rough count from the net moment, may have their d level partly filled, and no run started from a Jahn–Teller distortion that alternates from ion to ion. So r²SCAN+U could have missed a gap that needs such a distortion, or an order of the orbitals or charges.", "The crystal comes out as a metal with its U, which suits insulators: a U favours moments, and an order of charges or orbitals that would open a gap can be missed."]}, "run_times": {"this_property": ["r²SCAN+U single point with band energies, 5 runs (20 atoms, 392 k-points, spin-polarised): from 17 s (bands at 45 k-points) to 65 s (bands at 320 k-points) on 16 vCPUs (AMD EPYC), summing to 3.5 min.", "BoltzTraP2, band interpolation and Boltzmann transport, 3 runs (20 atoms, 4 bands): from 4 s (45 irreducible k-points) to 4 s (255 irreducible k-points) on 4 vCPUs (AMD EPYC), summing to 12 s.", "Together these used 57 vCPU-minutes."]}}